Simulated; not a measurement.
{"series": "Wet etching by H₃PO₄, with no further water molecules: Si(OH)₃ bound to another Si through O", "what_changes": "the group that leaves", "about": "These values are gathered from the members' own records, and the series may have further members that aren't given here. A pair of members is compared in the methods that have both. The methods disagree on it if two put it in opposite orders, each by more than any stated margin, and it's otherwise too close to tell if one is within that margin. Signs are counted likewise. A percentage is null where the mean size is within the margin. Agreement between methods doesn't show that they're right.", "quantities": [{"quantity": "the free-energy barrier at 25 °C, in kJ/mol, as the largest rise from the separate reactants, their complex or an intermediate", "methods_and_checks": ["Each cluster is a free molecule, whose name gives the bond that breaks after a dash, or as atoms 1 and 2 of its SMILES, and one step's rate isn't a film's etch rate. The functionals' values are def2-TZVPD single points by PySCF 2.15.1, in SMD water unless another continuum is named, on B3LYP-D4's structures, which a learned potential proposed, and with B3LYP-D4's vibrations. Any CCSD(T) is Psi4 1.11's DLPNO, with MP2's correction to the basis limit and ωB97M-V's solvation. The separate reactants are the cluster alone, and the etchant with its waters, each at 1 mol/L but for water, which is pure. Every method's barrier is along the path whose top is the lowest found by ωB97M-V, though it may start from a minimum beside that path, and every method's highest free energy is on that same path, which needn't be the lowest by the other methods. These calculations missed their check against measurements. ωB97M-V's barriers are 13 kJ/mol (17%) off on average for molecules in water, and order 49 of 53 clearly different pairs rightly, but its differences are about as far off as the measured ones are large. Against films' etch rates it's 27 kJ/mol (30%) off for Si, Ge and their compounds, and 44 (54%) too low for metals' oxides. It orders only 24 of 35 clear pairs of films rightly, and wrongly makes nitride faster than silica in dilute HF, and Ge slower than Si in H₂O₂."], "members": [{"member": "Si(OH)₃–OSiH₃", "note": "Associative.", "ωB97M-V": 78.6, "PBE0-D3(BJ)": 74.7, "r²SCAN-D4": 72.5, "LC-ωPBE-D3(BJ)": 74.5, "CCSD(T)": 85.0, "ωB97M-V in C-PCM": 76.1}, {"member": "Si(OH)₃–OSi(OH)₃", "note": "Associative. Its record lists a doubt.", "ωB97M-V": 79.7, "PBE0-D3(BJ)": 84.3, "r²SCAN-D4": 80.7, "LC-ωPBE-D3(BJ)": 77.7, "ωB97M-V in C-PCM": 78.3}], "agreement": {"margin": 4.0, "all methods": {"on_each_member's_sign": {"agree": 2, "disagree": 0}, "on_each_pair's_order": {"agree": 0, "disagree": 0, "too_close_to_tell": 1}}, "PBE0-D3(BJ) against ωB97M-V": {"on_each_member's_sign": {"agree": 2, "disagree": 0}, "on_each_pair's_order": {"agree": 0, "disagree": 0, "too_close_to_tell": 1}, "mean_difference": 0.35, "mean_absolute_difference_as_percent_of_the_mean_size": 5.4, "mean_absolute_difference_in_changes_between_members_as_percent_of_their_mean_size": null}, "r²SCAN-D4 against ωB97M-V": {"on_each_member's_sign": {"agree": 2, "disagree": 0}, "on_each_pair's_order": {"agree": 0, "disagree": 0, "too_close_to_tell": 1}, "mean_difference": -2.55, "mean_absolute_difference_as_percent_of_the_mean_size": 4.5, "mean_absolute_difference_in_changes_between_members_as_percent_of_their_mean_size": null}, "LC-ωPBE-D3(BJ) against ωB97M-V": {"on_each_member's_sign": {"agree": 2, "disagree": 0}, "on_each_pair's_order": {"agree": 0, "disagree": 0, "too_close_to_tell": 1}, "mean_difference": -3.05, "mean_absolute_difference_as_percent_of_the_mean_size": 3.9, "mean_absolute_difference_in_changes_between_members_as_percent_of_their_mean_size": null}, "ωB97M-V in C-PCM against ωB97M-V": {"on_each_member's_sign": {"agree": 2, "disagree": 0}, "on_each_pair's_order": {"agree": 0, "disagree": 0, "too_close_to_tell": 1}, "mean_difference": -1.95, "mean_absolute_difference_as_percent_of_the_mean_size": 2.5, "mean_absolute_difference_in_changes_between_members_as_percent_of_their_mean_size": null}}}, {"quantity": "the path's highest free energy above the separate reactants at 25 °C, in kJ/mol", "methods_and_checks": ["Each cluster is a free molecule, whose name gives the bond that breaks after a dash, or as atoms 1 and 2 of its SMILES, and one step's rate isn't a film's etch rate. The functionals' values are def2-TZVPD single points by PySCF 2.15.1, in SMD water unless another continuum is named, on B3LYP-D4's structures, which a learned potential proposed, and with B3LYP-D4's vibrations. Any CCSD(T) is Psi4 1.11's DLPNO, with MP2's correction to the basis limit and ωB97M-V's solvation. The separate reactants are the cluster alone, and the etchant with its waters, each at 1 mol/L but for water, which is pure. Every method's barrier is along the path whose top is the lowest found by ωB97M-V, though it may start from a minimum beside that path, and every method's highest free energy is on that same path, which needn't be the lowest by the other methods. These calculations missed their check against measurements. ωB97M-V's barriers are 13 kJ/mol (17%) off on average for molecules in water, and order 49 of 53 clearly different pairs rightly, but its differences are about as far off as the measured ones are large. Against films' etch rates it's 27 kJ/mol (30%) off for Si, Ge and their compounds, and 44 (54%) too low for metals' oxides. It orders only 24 of 35 clear pairs of films rightly, and wrongly makes nitride faster than silica in dilute HF, and Ge slower than Si in H₂O₂."], "members": [{"member": "Si(OH)₃–OSiH₃", "ωB97M-V": 78.6, "PBE0-D3(BJ)": 74.7, "r²SCAN-D4": 72.5, "LC-ωPBE-D3(BJ)": 74.5, "CCSD(T)": 85.0, "ωB97M-V in C-PCM": 76.1}, {"member": "Si(OH)₃–OSi(OH)₃", "ωB97M-V": 76.0, "PBE0-D3(BJ)": 72.8, "r²SCAN-D4": 68.7, "LC-ωPBE-D3(BJ)": 72.7, "ωB97M-V in C-PCM": 68.0}], "agreement": {"margin": 4.0, "all methods": {"on_each_member's_sign": {"agree": 2, "disagree": 0}, "on_each_pair's_order": {"agree": 0, "disagree": 0, "too_close_to_tell": 1}}, "PBE0-D3(BJ) against ωB97M-V": {"on_each_member's_sign": {"agree": 2, "disagree": 0}, "on_each_pair's_order": {"agree": 0, "disagree": 0, "too_close_to_tell": 1}, "mean_difference": -3.55, "mean_absolute_difference_as_percent_of_the_mean_size": 4.6, "mean_absolute_difference_in_changes_between_members_as_percent_of_their_mean_size": null}, "r²SCAN-D4 against ωB97M-V": {"on_each_member's_sign": {"agree": 2, "disagree": 0}, "on_each_pair's_order": {"agree": 0, "disagree": 0, "too_close_to_tell": 1}, "mean_difference": -6.7, "mean_absolute_difference_as_percent_of_the_mean_size": 8.7, "mean_absolute_difference_in_changes_between_members_as_percent_of_their_mean_size": null}, "LC-ωPBE-D3(BJ) against ωB97M-V": {"on_each_member's_sign": {"agree": 2, "disagree": 0}, "on_each_pair's_order": {"agree": 0, "disagree": 0, "too_close_to_tell": 1}, "mean_difference": -3.7, "mean_absolute_difference_as_percent_of_the_mean_size": 4.8, "mean_absolute_difference_in_changes_between_members_as_percent_of_their_mean_size": null}, "ωB97M-V in C-PCM against ωB97M-V": {"on_each_member's_sign": {"agree": 2, "disagree": 0}, "on_each_pair's_order": {"agree": 0, "disagree": 0, "too_close_to_tell": 1}, "mean_difference": -5.25, "mean_absolute_difference_as_percent_of_the_mean_size": 6.8, "mean_absolute_difference_in_changes_between_members_as_percent_of_their_mean_size": null}}}, {"quantity": "the free energy of the whole reaction with the neutral reagent, between separate molecules with no explicit water at 25 °C, in kJ/mol", "methods_and_checks": ["Each cluster is a free molecule, whose name gives the bond that breaks after a dash, or as atoms 1 and 2 of its SMILES, and one step's rate isn't a film's etch rate. The functionals' values are def2-TZVPD single points by PySCF 2.15.1, in SMD water unless another continuum is named, on B3LYP-D4's structures, which a learned potential proposed, and with B3LYP-D4's vibrations. Any CCSD(T) is Psi4 1.11's DLPNO, with MP2's correction to the basis limit and ωB97M-V's solvation. The separate reactants are the cluster alone, and the etchant with its waters, each at 1 mol/L but for water, which is pure.", "Against eight measured equilibria, ωB97M-V's net reactions are 28 kJ/mol (109%) too favourable for the four in which HF replaces a borate's OH, and 6 (47%) off on average for the rest."], "members": [{"member": "Si(OH)₃–OSiH₃", "ωB97M-V": 12.1, "PBE0-D3(BJ)": 12.0, "r²SCAN-D4": 12.3, "LC-ωPBE-D3(BJ)": 12.2, "CCSD(T)": 12.9, "ωB97M-V in C-PCM": 11.0}, {"member": "Si(OH)₃–OSi(OH)₃", "ωB97M-V": 7.5, "PBE0-D3(BJ)": 7.2, "r²SCAN-D4": 7.6, "LC-ωPBE-D3(BJ)": 7.4, "CCSD(T)": 7.5, "ωB97M-V in C-PCM": 6.6}], "agreement": {"margin": 4.0, "all methods": {"on_each_member's_sign": {"agree": 2, "disagree": 0}, "on_each_pair's_order": {"agree": 1, "disagree": 0}}, "PBE0-D3(BJ) against ωB97M-V": {"on_each_member's_sign": {"agree": 2, "disagree": 0}, "on_each_pair's_order": {"agree": 1, "disagree": 0}, "mean_difference": -0.2, "mean_absolute_difference_as_percent_of_the_mean_size": 2.0, "mean_absolute_difference_in_changes_between_members_as_percent_of_their_mean_size": 4.3}, "r²SCAN-D4 against ωB97M-V": {"on_each_member's_sign": {"agree": 2, "disagree": 0}, "on_each_pair's_order": {"agree": 1, "disagree": 0}, "mean_difference": 0.15, "mean_absolute_difference_as_percent_of_the_mean_size": 1.5, "mean_absolute_difference_in_changes_between_members_as_percent_of_their_mean_size": 2.2}, "LC-ωPBE-D3(BJ) against ωB97M-V": {"on_each_member's_sign": {"agree": 2, "disagree": 0}, "on_each_pair's_order": {"agree": 1, "disagree": 0}, "mean_difference": 0.0, "mean_absolute_difference_as_percent_of_the_mean_size": 1.0, "mean_absolute_difference_in_changes_between_members_as_percent_of_their_mean_size": 4.3}, "CCSD(T) against ωB97M-V": {"on_each_member's_sign": {"agree": 2, "disagree": 0}, "on_each_pair's_order": {"agree": 1, "disagree": 0}, "mean_difference": 0.4, "mean_absolute_difference_as_percent_of_the_mean_size": 4.1, "mean_absolute_difference_in_changes_between_members_as_percent_of_their_mean_size": 17.4}, "ωB97M-V in C-PCM against ωB97M-V": {"on_each_member's_sign": {"agree": 2, "disagree": 0}, "on_each_pair's_order": {"agree": 1, "disagree": 0}, "mean_difference": -1.0, "mean_absolute_difference_as_percent_of_the_mean_size": 10.2, "mean_absolute_difference_in_changes_between_members_as_percent_of_their_mean_size": 4.3}}}]}